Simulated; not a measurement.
{"formula": "CuS", "space_group": "P6_3/mmc", "property": "the optical frequencies, with the atoms that move in each", "method": {"name": "lattice dynamics at Γ, starting from the crystal as relaxed in optB88-vdW", "program": "VASP 6.6.1", "run_in": "optB88-vdW", "as_run": ["VASP calculated the vibrations at Γ from displacements in optB88-vdW, for the relaxed crystal."], "in_general": "The harmonic frequencies at the zone centre of the primitive cell are calculated in the ground state's own method and magnetic order, for a metal or an insulator. They leave out the longitudinal shift, anharmonicity and the rest of the zone, so they can't show that a crystal is stable. Against 15 or more crystals' measurements, r²SCAN's and HSE06's highest frequency was typically 2 or 3% off, more if soft. Our DFT code gives the force constants, or VASP the forces on displaced atoms, from which our own scripts take them. The scripts impose the crystal's symmetry and the acoustic sum rule, and find the modes."}, "notes": ["VASP calculated the vibrations at Γ from displacements in optB88-vdW, for the relaxed crystal."], "caution": "Some of these results are doubtful; see the notes after them.", "values": {"lowest_optical_vibration_at_Γ_in_cm⁻¹": -16, "highest_vibration_at_Γ_without_the_longitudinal_shift_in_cm⁻¹": 418}, "structure": {"cell": {"a": 3.812, "c": 16.526}, "sites": [["Cu", "2c", "1/3", "2/3", 0.25], ["Cu", "4f", "1/3", "2/3", 0.6065], ["S", "2d", "1/3", "2/3", 0.75], ["S", "4e", 0, 0, 0.0645]], "relaxed_in": "optB88-vdW", "starting_structure": "a measured one from the Crystallography Open Database"}, "notes_on_the_results": {"notes": ["Optical vibrations at Γ in cm⁻¹, each with the element that has the largest share of its kinetic energy: 16i (×2, 68% Cu), 10i (×2, 69% Cu), 25 (×2, 68% Cu), 25 (92% Cu), 26 (99% Cu), 60 (×2, 78% Cu), 62 (×2, 78% Cu), 100 (88% Cu), 107 (77% Cu), 138 (100% Cu), 182 (62% S), 202 (77% S), 231 (×2, 68% S), 231 (×2, 68% S), 244 (87% S), 255 (×2, 78% S), 255 (×2, 78% S), 259 (96% S), 342 (×2, 67% S), 343 (×2, 67% S), 415 (100% S), 418 (100% S).", "The lowest frequency is too near zero to tell whether the crystal would distort, since for such a vibration a real one under 35 cm⁻¹ can't be told from an imaginary one.", "By site, the lowest vibration's kinetic energy is 63% Cu1 and 31% S1.", "With an imaginary vibration, no element's frequency in step with its copies is given, nor the root mean square of all."], "on_the_method": {"caveats": ["The lowest frequency is too near zero to tell whether the crystal would distort, since for such a vibration a real one under 35 cm⁻¹ can't be told from an imaginary one."]}}, "run_times": {"this_calculation": ["VASP, optB88-vdW forces in one displaced cell for Γ phonons, 8 runs (12 atoms, 507 k-points): 2.8 to 7.7 min each on 16 vCPUs (AMD EPYC), summing to 45 min."]}}